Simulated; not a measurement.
{"formula": "Ag2Al2Se3S", "space_group": "C2", "property": "point defect", "of": {"defect": "N on S's site"}, "method": {"name": "r²SCAN supercell at one k-point, searched from several starting structures in PBEsol, corrected for its size, and set against HSE06's band edges", "program": "VASP 6.6.1, with our DFT code for the band edges and the permittivity, and pydefect 0.10.1 for the correction", "known_error": "Twenty-four acceptors' levels were 0.26 eV from measured ones on average, and mostly too deep; formation energies were 0.5 eV off for Schottky and Frenkel pairs, nearly all in halides, and a like calculation of neutral oxygen vacancies was 0.8 eV off."}, "notes": ["Charges from +1 to −1 were calculated, in a supercell of 48 atoms whose images lie 10.9 Å apart. There, at one mean-value k-point, away from Γ, VASP relaxed eight defect structures with PBEsol, and then, with r²SCAN, the best at each charge that the defect held. A relaxation stops, often at its first step in the second functional, once it is predicted to gain under 4 meV more in the first or 8 meV in the second, and that gain is counted. One that runs out of steps may have up to 50 meV left. The size correction (after Kumagai and Oba) uses a static permittivity of 8.0 to 8.5 by axis.", "N₂ is taken as no richer than at 1000 K and 1 bar, and all else is at 0 K.", "The remaining notes are on the crystal's structure and ground state.", "r²SCAN puts Cu's and Ag's filled d levels too high, so such a compound's gap is typically 0.6 to 1.1 eV too narrow, and can close."], "caution": "Some of these results are doubtful; see the notes after them.", "structure": {"cell": {"a": 12.223, "b": 5.982, "c": 5.883, "beta": 118.28}, "sites": [["Ag", "4c", 0.1158, 0, 0.8415], ["Al", "4c", 0.1233, 0.489, 0.3775], ["Se", "2a", 0, 0.7069, 0], ["Se", "4c", 0.2539, 0.7348, 0.7204], ["S", "2b", 0, 0.296, 0.5]], "relaxed_in": "r²SCAN", "starting_structure": "a calculated one from the Open Quantum Materials Database"}, "values": {"host_band_gap_eV": 2.5, "stable_charges": [0, -1], "further_charges_may_be_stable": true, "transition_levels": [{"charges": "0/-1", "above_valence_band_eV": null, "below_conduction_band_eV": null}], "formation_energy_with_fermi_level_at_valence_band_top_eV": {"+1": 3.17, "0": null, "-1": 3.22}, "formation_energy_with_fermi_level_in_mid_gap_eV": 1.97, "growth_for_these_energies": {"favours_the_defect": "most", "chemical_potentials_from_elements_at_0_K_eV": {"N": -1.03, "S": -0.69}, "in_equilibrium_with": ["N₂ gas at 1000 K and 1 bar", "solid AgAlS₂ from the Materials Project", "solid AgAlSe₂ from the Materials Project", "solid AlN from the Materials Project", "solid Ag₉AlSe₆ from the Materials Project"]}, "unpaired_electrons": {"0": 1, "-1": 0}}, "ground_state": {"method": "r²SCAN", "program": "our DFT code", "energy_above_hull_meV_per_atom": 3, "magnetic_order": "none"}, "notes_on_the_results": {"notes": ["Aligned by the mean electrostatic potential, HSE06's valence-band top lies 0.45 eV below r²SCAN's, and its conduction-band bottom 0.11 eV above r²SCAN's, whose gap is 1.95 eV with the supercell's settings. Unless it is said below, a deep level stays put while those edges move, so its depth changes by that edge's shift.", "It isn't clear whether one of its orbitals shifts with a band edge from r²SCAN to HSE06, which leaves its acceptor level (between 0.25 and 0.70 eV above the valence-band top) unsettled.", "At a charge of −1, it has 2 Al at 1.80 Å and 2 Ag at 2.27 Å, where S had 2 Al at 2.27 Å and 2 Ag at 2.55 Å, and lies 0.3 Å off the site. At a charge of 0, with one unpaired electron and 44% of the atoms' spin on one N and two Ag, it has 2 Al at 1.82 Å and 2 Ag at 2.26 Å, where S had 2 Al at 2.27 Å and 2 Ag at 2.55 Å, and lies 0.3 Å off the site.", "These energies put the crystal 3 meV per atom above its competing phases of other formulas, which is within the functional's error, so it is taken as level with them, which narrows the chemical potentials' range or fixes them.", "At a charge of 0 the defect can capture an electron from the conduction-band bottom, which frees 1.80 eV. Its luminescence isn't settled, since its level (0/−1) turns on whether one of its orbitals moves with a band edge, which is in doubt, so these numbers are only for information. The atoms then move, by 1.8 amu^½ Å in mass-weighted distance, and give 0.14 eV to phonons, so the emission peaks at 1.66 eV. Of that relaxation, 0.08 eV is the correction for the cell's size, mostly for the ions' polarisation beyond it. The motion and its forces are only those within the cell. They relax too little within the cell for the phonons' energy to be told from noise, but by a classical estimate the band is 0.20 eV wide at half its height at 300 K. As it came, that energy is 40 meV, for a Huang–Rhys factor of 3.4, which is only for information. The two states' parabolas cross 5.1 eV up, which is the classical barrier to capture without light. Any error in HSE06's gap passes into these energies.", "At a charge of +1 at least one starting structure didn't settle, or rearranged the whole cell, and is left out.", "These further numbers aren't settled. At a charge of 0 the search for a trapped hole found one that is bound by 0.63 eV, but only 23% of it lies on its leading atom. The distortion that traps the hole costs 0.31 eV, so that its light would peak at 1.56 eV.", "These numbers aren't settled, and are only for information. With the Fermi level at the valence-band top, the formation energy came out at 2.52 eV at a charge of 0. Counted from the valence-band top, the runs put the level (0/−1) at 0.70 eV.", "At a charge of +1, where it isn't stable, the last carriers may be the band's own, which only so small a cell holds near the defect. Only the nearest neighbours are listed, so longer bonds may be left out. HSE06 often makes so wide a gap too narrow, by a few tenths of an eV or, in the widest, by over 2 eV, so levels may lie further from one edge or both than is given, and one just inside the true gap may be missed. The edges' error also passes into the formation energies of charged states, and of those with a shallow or localised carrier."]}, "run_times": {"this_property": ["Our DFT code, r²SCAN single point (8 atoms, 60 k-points): 11 s on 4 vCPUs (AMD EPYC).", "Our DFT code, HSE06 single point with band energies (8 atoms, 60 k-points, bands at 3 k-points): 76 s on 16 vCPUs (AMD EPYC).", "Our DFT code, r²SCAN single point with band energies (8 atoms, 5×5×5 k-mesh, bands at 4 k-points): 15 s on 4 vCPUs (AMD EPYC).", "Our DFT code, r²SCAN DFPT Γ-point phonons, permittivity and Born charges with their ground state (8 atoms, 75 k-points, further k-points of its own for the field's response): 47 s on 16 vCPUs (AMD EPYC).", "pydefect, finite-size charge corrections, 13 runs: 2 to 3 s each on 4 vCPUs (AMD EPYC), summing to 30 s.", "Its runs, timed or not, include those on the perfect crystal, and any on an element, but not those behind its hull of competing phases."]}}